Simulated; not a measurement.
{"formula": "BaSO3", "space_group": "Pm", "property": "spontaneous polarisation and its reversal", "method": {"name": "r²SCAN, with a search for a non-polar structure from which the Berry phase could be followed, at 0 K", "program": "The DFT code, with our own scripts for that search", "known_error": "The error of these figures isn't known, since our tests against measurement counted no such run."}, "notes": ["The search went on to far references, which take a large shear, or a shift of over 1.2 Å for some atom or 0.56 Å as a root mean square.", "References were sought only in the crystal's primitive cell. An antipolar order that needs a larger cell wasn't tried, and could lie far lower, even below the crystal.", "The remaining notes are on the crystal's structure and ground state.", "The gap in r²SCAN is typically 20 to 30% too narrow, by our tests."], "caution": "Some of these results are doubtful; see the notes after them.", "values": {"spontaneous_polarisation_μC_per_cm2": null, "switching_barrier_upper_bound_meV_per_atom": null, "polar_well_depth_upper_bound_meV_per_atom": null, "ideal_switching_field_upper_bound_MV_per_cm": null}, "structure": {"cell": {"a": 4.662, "b": 5.49, "c": 6.842, "beta": 107.72}, "sites": [["Ba", "1a", 0, 0, 0], ["Ba", "1b", 0.3023, 0.5, 0.5545], ["S", "1a", 0.7249, 0, 0.4558], ["S", "1b", 0.5004, 0.5, 0.0907], ["O", "1a", 0.3807, 0, 0.4061], ["O", "1b", 0.1924, 0.5, 0.1302], ["O", "2c", 0.4853, 0.279, 0.9504], ["O", "2c", 0.8289, 0.2204, 0.598]], "relaxed_in": "r²SCAN", "starting_structure": "a calculated one from the Alexandria database"}, "ground_state": {"method": "r²SCAN", "program": "dft", "energy_above_hull_meV_per_atom": 100, "magnetic_order": "none"}, "notes_on_the_results": {"notes": ["No polarisation or barrier is given. The reference is a non-polar structure halfway to the reversed crystal, but the electrons' state and its Berry phase couldn't be followed smoothly to it. Each atom is taken straight to a nearby place of its kind in the reversed copy, so routes on which a group turns far, and most on which layers slide, aren't tried.", "Relaxed with its symmetry held, the reference has space group P2_1/m, and came out 13.9 meV per atom below the crystal.", "With its own axes and origin, it has a = 4.664 Å, b = 5.5 Å, c = 6.638 Å and beta = 105.99°, with Ba at 2e (0.1579, 0.25, 0.2736), S at 2e (0.4224, 0.25, 0.8251), O at 2e (0.764, 0.25, 0.8702) and O at 4f (0.32, 0.0299, 0.6813).", "This reference did relax, but we give no depth for the polar well where a calculation on its route failed or is in doubt.", "A far one, in space group P-1, lies 850 meV per atom above the crystal. It gives no polarisation, since it has no gap, or one under 0.15 eV, in r²SCAN (whose gaps are usually too narrow).", "The reference lies below the crystal, so the crystal is at best metastable.", "The remaining notes are on the crystal's structure and ground state.", "Another structure of this formula, one from the Materials Project in space group P2_1/m, lies 14 meV per atom below the crystal."]}, "run_times": {"this_property": ["r²SCAN relaxation (10 atoms, 60 k-points, 12 steps): 24 s on 4 vCPUs (AMD EPYC).", "r²SCAN relaxation, 2 runs (10 atoms): 16 s (60 k-points, 15 steps) and 18 s (240 k-points, 6 steps) on 16 vCPUs (AMD EPYC).", "r²SCAN single point (10 atoms, 240 k-points): 18 s on 4 vCPUs (AMD EPYC).", "r²SCAN single point (10 atoms, 528 k-points): 20 s on 16 vCPUs (AMD EPYC).", "r²SCAN single point with band energies (10 atoms, 60 k-points, bands at 130 k-points): 8 s on 16 vCPUs (AMD EPYC).", "r²SCAN single point with band energies, 2 runs (10 atoms, 60 k-points): 9 s (bands at 42 k-points) and 16 s (bands at 31 k-points) on 4 vCPUs (AMD EPYC).", "r²SCAN single point with Berry-phase polarisation, 11 runs (10 atoms, 120 k-points): 12 to 20 s each on 4 vCPUs (AMD EPYC), summing to 3.2 min.", "Together these used 34 vCPU-minutes."]}}